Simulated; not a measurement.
{"material": "amorphous La₃₇Hf₃₄Al₂₉ oxide", "nominal_atomic_percent": {"Al": 10.86, "Hf": 12.73, "La": 13.86, "O": 62.55}, "how_its_cells_were_made": "The learned potential PET-MAD-S 1.6 cooled 6 melts of about 102 atoms (starting temperature 4200 to 4500 K) at 92 to 99 K/ps, with its pressure corrected to DFT's, to 45% of their starting temperature, and then to 300 K in a few ps. VASP, in r²SCAN+rVV10 without spin, then relaxed each glass's atoms and volume at 0 K. Springs kept the hot anions from pairing. So fast a quench leaves more disorder than a real glass has, and the composition may really crystallise or unmix.", "cell": "Number 5 of 6. One cell's values scatter about the glass's.", "atoms_in_the_cell": {"Al": 11, "Hf": 13, "La": 15, "O": 65}, "structure": {"method": "A learned potential's quench, last relaxed in r²SCAN+rVV10 by our DFT code.", "cubic_cell_side_angstrom": 11.259, "positions_angstrom": {"Al": [[1.32, 9.28, 9.6], [7.22, 1.75, 6.31], [9.84, 1.34, 3.06], [2.28, 4.81, 1.65], [7.2, 1.31, 1.19], [9.98, 3.04, 5.65], [5.6, 10.56, 6.59], [7.17, 7.82, 7.72], [4.3, 2.45, 1.71], [7.51, 3.34, 9.59], [0.78, 7.76, 6.71]], "Hf": [[3.97, 7.87, 7.29], [6.33, 7.43, 4.33], [5.08, 0.06, 3.25], [4.53, 5.71, 9.51], [2.34, 3.02, 10.61], [0.24, 1.28, 8.3], [3.66, 10.91, 9.31], [1.47, 2.22, 3.27], [4.4, 3.64, 4.55], [9.76, 6.63, 5.09], [8.43, 6.84, 1.42], [8.01, 9.94, 2.39], [5.04, 5.43, 1.82]], "La": [[7.89, 4.13, 3.29], [2.33, 0.01, 5.97], [4.81, 8.63, 0.51], [10.43, 3.35, 0.6], [4.52, 2.64, 7.97], [9.4, 9.43, 10.6], [2.79, 7.36, 3.9], [6.84, 4.96, 6.78], [10.1, 5.9, 8.96], [1.74, 4.38, 6.79], [9.37, 10.3, 6.84], [1.78, 10.81, 1.24], [0.36, 7.12, 1.29], [11.22, 9.54, 3.94], [7.11, 0.18, 9.34]], "O": [[9.71, 5.27, 1.75], [5.8, 2.53, 5.67], [2.17, 1.91, 7.57], [9.07, 4.05, 9.9], [7.32, 2.43, 7.99], [10.3, 8.4, 5.93], [7.24, 8.49, 0.99], [7.02, 5.44, 1.52], [8.07, 11.04, 0.6], [5.38, 1.21, 1.21], [11.19, 1.31, 1.88], [6.02, 4.26, 9.2], [8.17, 9.07, 8.58], [1.01, 4.0, 2.52], [9.75, 0.22, 8.88], [10.88, 3.03, 7.16], [3.62, 1.56, 9.98], [0.34, 9.21, 11.08], [3.91, 1.81, 3.41], [1.6, 8.97, 5.55], [7.28, 2.08, 10.78], [10.79, 2.41, 4.19], [0.5, 8.27, 8.42], [3.46, 4.95, 3.26], [3.76, 4.01, 0.78], [1.23, 4.64, 0.09], [4.01, 10.14, 2.14], [2.5, 1.96, 1.29], [1.49, 8.85, 2.42], [6.61, 9.32, 3.7], [0.04, 0.2, 6.55], [5.36, 10.27, 10.18], [0.57, 2.33, 10.07], [5.85, 9.0, 7.28], [11.26, 6.93, 3.84], [5.55, 3.53, 2.62], [3.39, 7.26, 9.14], [11.1, 6.13, 6.7], [4.62, 7.67, 5.33], [8.62, 2.24, 2.05], [5.08, 6.32, 11.25], [8.14, 6.33, 8.21], [2.35, 6.77, 6.54], [5.03, 0.39, 7.89], [5.06, 7.23, 2.68], [2.36, 3.06, 4.95], [9.64, 8.67, 2.02], [2.84, 9.53, 10.61], [1.43, 11.0, 9.1], [6.07, 5.25, 4.54], [2.6, 6.53, 1.54], [9.2, 4.66, 5.37], [1.55, 0.19, 3.73], [8.27, 6.78, 3.54], [9.59, 7.11, 10.96], [9.41, 10.98, 3.57], [3.09, 4.27, 9.15], [7.6, 7.32, 5.99], [4.65, 10.89, 5.18], [5.6, 6.65, 7.98], [4.15, 4.42, 6.44], [7.21, 0.03, 6.58], [6.98, 0.44, 2.84], [8.53, 2.15, 5.32], [3.3, 9.71, 7.67]]}}, "density": {"method": "The volume that VASP's r²SCAN+rVV10 gave after the learned potential's quench.", "known_error": "It was 4% from the measured density (root mean square) in 45 oxide glasses and dense films.", "g_per_cm3": 6.68}, "thermal_conductivity": {"method": "Calculated by the harmonic theory of Allen and Feldman, in r²SCAN+rVV10 without spin, by our plane-wave PAW DFT code. That relaxed the cell's atoms again at its volume, to 0.003 eV/Å, and found its force constants by perturbation theory, at 500 eV and Γ. They were interpolated to 4×4×4 wavevectors, with the long-ranged forces of the Born charges. A mode's diffusivity sums its couplings to the others by the heat flux, and we gave that sum's delta function a Gaussian's standard deviation of 1 meV, which is four spacings of the lower half of the modes. The modes have Bose–Einstein statistics, and the structure is frozen at every temperature. Anharmonicity, the long free paths of sound waves, any electrons' heat and a film's interfaces are left out.", "known_error": "It usually reads low, and it failed its check on films. For about 55 bulk oxide glasses at room temperature, it gave a median 0.8 of the measured value, and 0.65 to 1.1 for eight in ten. About a quarter of those were measured as diffusivities, which we multiplied by our own heat capacities. For 19 oxide and nitride films the median was 0.8 too, but that range was 0.5 to 1.6, and it predicted the changes between one laboratory's films no better than assuming none. In–Zn and In–Ga–Zn oxides read 0.45 to 0.75, and no oxide of Hf or Zr could be checked. Other temperatures are nearly unchecked, and the cold values can be much lower still, as Si₃N₄'s was at 100 K.", "at_300_k_w_per_m_k": 0.749, "along_x_y_and_z_at_300_k_w_per_m_k": [0.773, 0.729, 0.746], "by_temperature_w_per_m_k": {"100 K": 0.37, "150 K": 0.513, "200 K": 0.619, "250 K": 0.696, "300 K": 0.749, "400 K": 0.816, "500 K": 0.853, "600 K": 0.874}}, "dielectric_response": {"method": "Perturbation theory in r²SCAN+rVV10 by our DFT code, on a shifted 2×2×2 mesh, with the ions' part from the harmonic modes at Γ. One soft mode can dominate that part in a cell.", "known_error": "These weren't themselves checked against measurements. In 356 oxide cells both constants were a median 2% above those of a method in VASP, whose static constant erred by about 25% against measured oxides. That one was 1.6 to 1.8 times too high for five of nine films with much La or Zr, and only 0.4 to 0.6 of the four highest measured constants, those of Nb₂O₅, SrTa₂O₆, LaLuO₃ and a bismuth borate.", "electronic_dielectric_constant": 3.93, "static_dielectric_constant": 19.4, "mean_born_charges_e": {"Al": 2.84, "Hf": 4.77, "La": 4.08, "O": -2.38}}, "run_times": ["r²SCAN+rVV10 relaxation, perturbation theory with a field and Allen–Feldman sums in our DFT code (104 atoms): 736 s on 16 vCPUs (AMD EPYC)."]}